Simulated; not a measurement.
{"formula": "ScGa", "space_group": "Cmcm", "property": "vacancy", "of": {"defect": "Sc vacancy", "charge": 0}, "method": {"name": "r²SCAN supercell, relaxed in a fixed cell", "program": "dft", "known_error": "In 25 pure metals the vacancy's energy was 0.3 eV from the measured one on average and up to 1.1 eV off; no alloy or metallic compound was checked, and of magnetic compounds only two oxides, whose O vacancies were 0.3 and 0.9 eV too high."}, "notes": ["It is in a ferromagnetic supercell of 48 atoms that repeats every 10.2 Å.", "In the compound the chemical potential of Sc is at most its element's, and wherever it is lower, the vacancy costs less by as much."], "caution": "The crystal's structure or ground state is in some doubt; see the notes after the results.", "values": {"formation_energy_with_its_atom_put_in_its_element_eV": 3.29, "the_same_with_no_atom_moved_eV": 3.37, "element_as": "hcp Sc (space group P6_3/mmc, ferromagnetic in r²SCAN, unlike the real metal; the moments lower that metal by about 40 meV per Sc atom)", "change_of_net_moment_muB": -1.6}, "structure": {"cell": {"a": 4.039, "b": 10.174, "c": 3.876}, "sites": [["Sc", "4c", 0, 0.1381, 0.25], ["Ga", "4c", 0, 0.4199, 0.25]], "relaxed_in": "r²SCAN", "starting_structure": "a measured one from the Crystallography Open Database"}, "ground_state": {"method": "r²SCAN", "program": "dft", "energy_above_hull_meV_per_atom": 0, "magnetic_order": "ferromagnetic", "kind_of_order_is_decided_in_this_method": false}, "notes_on_the_results": {"notes": ["Relaxing moves the nearest atoms: 7 Ga by between 0.07 Å inwards and 0.08 Å outwards; 2 Sc by 0.01 Å inwards.", "A learned potential (PET-OMat) gave DFT its first guess. It also pushed the atoms around this vacancy to look for other minima, and the lowest that it reached in that way led DFT to a higher form. Also relaxed: the same site from a pushed guess, 0.43 eV higher (its largest move is Ga's 3.10 Å and its shortest new contact is Ga–Ga at 2.68 Å). That comparison is only on the relaxation's coarser k-points.", "The remaining notes are on the crystal's structure and ground state.", "Learned potentials relaxed some other structures of this formula and put them higher, and DFT didn't calculate them, so one may still be lower.", "The magnetic order is undecided, since the lowest states are too close to rank with confidence. DFT often gives a metal weak moments that the real one lacks, so this one's may not be real."]}, "run_times": {"this_property": ["The learned potential PET-OMat, relaxations of a supercell with a vacancy (47 atoms, 1 defect position): 31 s on 16 vCPUs (AMD EPYC).", "r²SCAN relaxation in a fixed cell, 3 runs (3×3×3 k-mesh, spin-polarised): from 1.9 min (47 atoms, 4 steps) to 3.4 min (47 atoms, 5 steps) on 16 vCPUs (AMD EPYC), summing to 7.1 min.", "r²SCAN single point, 2 runs (4 atoms, spin-polarised): 11 s (324 k-points) and 31 s (1,728 k-points) on 4 vCPUs (AMD EPYC).", "r²SCAN single point, 2 runs (47 atoms, spin-polarised): 85 s (3×3×3 k-mesh) and 5.1 min (144 k-points) on 16 vCPUs (AMD EPYC).", "Together these used 3.8 vCPU-hours.", "Its runs, timed or not, include those on the perfect crystal, but not any shared ones behind its element's energy."]}}